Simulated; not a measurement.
{"formula": "K2AgAs3Se6", "space_group": "P2_1/c", "property": "point defect", "of": {"defect": "Ho on Ag's site"}, "method": {"name": "DD-RSH-CAM supercell at one k-point, with the atoms held where r²SCAN+rVV10 left them after a search in PBEsol, and corrected for its size, with the 4f electrons of Ho held in the core, as many as Ho³⁺ has", "program": "VASP 6.6.1, with our DFT code for the band gap and the permittivities, and pydefect 0.10.1 for the correction", "known_error": "This sort of defect wasn't checked systematically, but donors' levels deeper than 0.1 eV were 0.4 eV from measured ones on average, and anion vacancies' 0.2 eV; any level at which the 4f shell of Ho gains or loses an electron is missing, and so is any charge that needs one."}, "notes": ["Charges from +2 to 0 were calculated, in a supercell of 96 atoms whose images lie 14.7 Å apart. There, at one mean-value k-point, away from Γ, VASP relaxed eleven defect structures with PBEsol, and then, with r²SCAN+rVV10, the best at each charge that the defect held. A relaxation stops, often at its first step in the second functional, once it is predicted to gain under 4 meV more in the first or 8 meV in the second, and that gain is counted. One that runs out of steps may have up to 50 meV left. The size correction (after Kumagai and Oba) uses a static permittivity of 8.9 to 11.8 by axis.", "Only the nearest neighbours are listed, so longer bonds may be left out.", "The remaining notes are on the crystal's structure and ground state.", "r²SCAN+rVV10 puts Cu's and Ag's filled d levels too high, so such a compound's gap is typically 0.6 to 1.1 eV too narrow, and can close."], "caution": "Some of these results are doubtful; see the notes after them.", "structure": {"cell": {"a": 12.598, "b": 7.504, "c": 17.93, "beta": 127.96}, "sites": [["K", "4e", 0.0846, 0.1175, 0.2399], ["K", "4e", 0.2813, 0.6331, 0.6133], ["Ag", "4e", 0.0266, 0.0097, 0.4269], ["As", "4e", 0.2816, 0.0919, 0.6575], ["As", "4e", 0.3341, 0.558, 0.3699], ["As", "4e", 0.3863, 0.169, 0.5066], ["Se", "4e", 0.0889, 0.2234, 0.056], ["Se", "4e", 0.1527, 0.6924, 0.229], ["Se", "4e", 0.2158, 0.0943, 0.9196], ["Se", "4e", 0.2522, 0.5844, 0.959], ["Se", "4e", 0.3839, 0.2098, 0.8142], ["Se", "4e", 0.4582, 0.2426, 0.6644]], "relaxed_in": "r²SCAN+rVV10", "starting_structure": "a measured one from the Crystallography Open Database"}, "values": {"host_band_gap_eV": 2.57, "stable_charges": [2, 0], "further_charges_may_be_stable": true, "transition_levels": [{"charges": "+2/0", "above_valence_band_eV": 1.0, "below_conduction_band_eV": 1.57}]}, "ground_state": {"method": "r²SCAN+rVV10", "program": "our DFT code", "energy_above_hull_meV_per_atom": 0, "magnetic_order": "none"}, "notes_on_the_results": {"notes": ["VASP then ran DD-RSH-CAM on three of the defect's structures and on the perfect cell, with the atoms held. Those are the states that were stable in r²SCAN or might become so, and the hybrid hasn't tested any other charge. The valence-band top is the perfect cell's highest level, moved by r²SCAN's step from its k-point to the true top, and the gap of 2.6 eV is DD-RSH-CAM's by our DFT code. DD-RSH-CAM's share of exact exchange falls from 100% at short range to 15% at long range, which is the inverse of the crystal's electronic permittivity, and is half way between at 0.4 Å.", "As the Fermi level rises through the gap, the defect's charge goes from +2 to 0. (+2/0) lies 1.00 eV above the valence-band top and 1.57 eV below the conduction-band bottom. It takes more than one electron at once (negative U), and there the charge +1 lies 0.11 eV higher. No negative state was found to be stable in the gap.", "Counting from the valence-band top, the study from r²SCAN+rVV10's energies, in HSE06's gap of 2.1 eV, has (+2/0) at 0.72 eV. That puts (+2/0) 1.41 eV below HSE06's conduction-band bottom.", "At a charge of +2, it has 5 Se at 2.70 to 3.08 Å, where Ag had 4 Se at 2.63 to 2.78 Å and 1 Ag at 3.08 Å (of which 1 Ag is now 3.36 Å away), and lies 0.6 Å off the site. At a charge of 0, it has 5 Se at 2.74 to 2.97 Å and 1 As at 3.01 Å, where Ag had 4 Se at 2.63 to 2.78 Å and 1 Ag at 3.08 Å (of which 1 Ag is now 3.38 Å away), and lies 0.5 Å off the site, and 2 Se atoms have moved 0.7 Å off their sites.", "The 4f electrons of Ho are held in the core, so any band edge, level or trapping that they would bring is left out. No run was made at a negative charge, since the search stops where PBEsol shows no level of the defect's own for more electrons, so such a state isn't ruled out."]}, "run_times": {"this_property": ["Our DFT code, r²SCAN DFPT permittivity and Born charges with their ground state (48 atoms, 12 k-points, further k-points of its own for the field's response): 5.8 min on 16 vCPUs (Intel Xeon).", "Our DFT code, RPA@r²SCAN dielectric matrix at one q-point with its ground state (48 atoms, 1 k-point, 5,575 empty bands, 100 eV screening cutoff): 42 min on 16 vCPUs (Intel Xeon).", "Our DFT code, DD-RSH-CAM single point (48 atoms, 4 k-points): 11 min on 32 vCPUs (Intel Xeon).", "Our DFT code, DD-RSH-CAM's screened stand-in single point with band energies (48 atoms, 4 k-points, bands at 3 k-points): 3.0 h on 32 vCPUs (Intel Xeon).", "Our DFT code, r²SCAN single point, 2 runs (48 atoms): 25 s (12 k-points) and 40 s (32 k-points) on 16 vCPUs (Intel Xeon).", "Our DFT code, r²SCAN single point with band energies, 4 runs (48 atoms): from 31 s (18 k-points, bands at 4 k-points) to 2.2 min (12 k-points, bands at 55 k-points) on 16 vCPUs, summing to 5.6 min.", "Our DFT code, HSE06 single point with band energies (48 atoms, 4 k-points, bands at 3 k-points): 1.8 h on 32 vCPUs (Intel Xeon).", "Our DFT code, r²SCAN DFPT Γ-point phonons, permittivity and Born charges with their ground state (48 atoms, 12 k-points, further k-points of its own for the field's response): 22 min on 16 vCPUs (Intel Xeon).", "pydefect, finite-size charge corrections, 10 runs: 2 to 3 s each on 4 vCPUs (AMD EPYC), summing to 26 s.", "Its runs, timed or not, include those on the perfect crystal, and the semilocal search for the defect's structures."]}}